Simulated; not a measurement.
{"series": "O between two crystals of Ir(111)", "what_changes": "its amount", "about": "These values are gathered from the members' own records, and the series may have further members that aren't given here. A pair of members is compared in the methods that have both. The methods disagree on it if two put it in opposite orders, each by more than any stated margin, and it's otherwise too close to tell if one is within that margin. Signs are counted likewise. A percentage is null where the mean size is within the margin. Agreement between methods doesn't show that they're right.", "quantities": [{"quantity": "the specific resistance at 300 K, in fΩ m²", "methods_and_checks": ["Landauer transmission at zero bias between perfect leads, by plane-wave DFT, with every method on one structure. The value is 1/G − (1/G₁ + 1/G₂)/2, where G₁ and G₂ are the ballistic conductances of the two leads alone. A join with foreign atoms is in the lowest form that was found with the conductors' faces free to rearrange, and not as a process would leave it. Leads of one conductor are aligned or twinned, so their clean join has no ordinary grain boundary and little or no resistance, whereas two conductors' has its own. Its values can differ twofold between nearly tied forms, or between repeats. This method missed its lab check. On sharp joins of 27 pairs of elemental metals, the main method differed from the resistances measured in cold, mostly sputtered multilayers by a factor of 1.8 on average, with 16 too high, and several off by over threefold. A magnet counted by a quarter of the sum of its two spins' resistances. Without the 4 pairs that mix most in those samples the mean factor was 1.6. Where two pairs' measurements differ by over 75%, it ordered them rightly 83% of the time. Through a layer of h-BN it was many orders of magnitude under the one measurement, whose transferred sheet may not have been in clean contact. We found no usable measurement for a conducting liner, a residue or a compound's join."], "members": [{"member": "about 3 O atoms per nm²", "note": "It has 3.5 per nm². From the bottom up, the repeat's layers of atoms around the O are 9 Ir / 8 Ir + 2 O / 9 Ir / 9 Ir, with 2.3, 2.2 and 2.2 Å between their mean heights. The plane there that the fewest bonds between the leads' atoms cross has 77% as many as in the lower crystal, counting a bond as fading from 2.8 to 3.13 Å. Other forms, in r²SCAN: 0.264 (0.03 J/m² higher) and 0.366 (0.12 J/m² higher).", "r²SCAN": 0.274, "PBEsol": 0.266, "LAK": 0.287, "PBEsol+SOC": 0.298}, {"member": "about 7.5 O atoms per nm²", "note": "It has 6.9 per nm². From the bottom up, the repeat's layers of atoms around the O are 9 Ir / 9 Ir / 3 O / 8 Ir / 1 O / 9 Ir / 9 Ir, with 2.2, 1.8, 0.7, 1.4, 0.9 and 2.2 Å between their mean heights. The plane there that the fewest bonds between the leads' atoms cross has 66% as many as in the lower crystal, counting a bond as fading from 2.8 to 3.13 Å. Other forms, in r²SCAN: 0.425 (0.10 J/m² higher).", "r²SCAN": 0.347, "PBEsol": 0.336, "LAK": 0.362, "PBEsol+SOC": 0.372}, {"member": "about 15 O atoms per nm²", "note": "It has 15.6 per nm². From the bottom up, the repeat's layers of atoms around the O are 9 Ir / 6 Ir / 9 O / 9 Ir / 9 Ir, with 2.1, 1.3, 2.0 and 2.2 Å between their mean heights. One plane there is crossed by no bond of under 3.13 Å between the leads' atoms. Other forms, in r²SCAN: 0.287 (0.00 J/m² higher) and 0.907 (0.08 J/m² higher).", "r²SCAN": 0.779, "PBEsol": 0.699, "LAK": 0.881, "PBEsol+SOC": 0.807}, {"member": "about 28 O atoms per nm²", "note": "It has 27.8 per nm². From the bottom up, the repeat's layers of atoms around the O are 9 Ir / 9 Ir / 8 O / 5 Ir / 8 O / 9 Ir / 9 Ir, with 2.2, 2.0, 1.1, 1.1, 2.0 and 2.2 Å between their mean heights. One plane there is crossed by no bond of under 3.13 Å between the leads' atoms. Other forms, in r²SCAN: 1.03 (0.00 J/m² higher) and 0.913 (0.03 J/m² higher).", "r²SCAN": 1.01, "PBEsol": 0.942, "LAK": 1.09, "PBEsol+SOC": 1.06}], "agreement": {"margin": 0.02, "all methods": {"on_each_member's_sign": {"agree": 4, "disagree": 0}, "on_each_pair's_order": {"agree": 6, "disagree": 0}}, "PBEsol against r²SCAN": {"on_each_member's_sign": {"agree": 4, "disagree": 0}, "on_each_pair's_order": {"agree": 6, "disagree": 0}, "mean_difference": -0.0418, "mean_absolute_difference_as_percent_of_the_mean_size": 6.9, "mean_absolute_difference_in_changes_between_members_as_percent_of_their_mean_size": 10.3}, "LAK against r²SCAN": {"on_each_member's_sign": {"agree": 4, "disagree": 0}, "on_each_pair's_order": {"agree": 6, "disagree": 0}, "mean_difference": 0.0525, "mean_absolute_difference_as_percent_of_the_mean_size": 8.7, "mean_absolute_difference_in_changes_between_members_as_percent_of_their_mean_size": 12.6}, "PBEsol+SOC against r²SCAN": {"on_each_member's_sign": {"agree": 4, "disagree": 0}, "on_each_pair's_order": {"agree": 6, "disagree": 0}, "mean_difference": 0.0318, "mean_absolute_difference_as_percent_of_the_mean_size": 5.3, "mean_absolute_difference_in_changes_between_members_as_percent_of_their_mean_size": 3.1}}}, {"quantity": "the least work of separation that was found, with the foreign atoms free to take either face, in J/m²", "methods_and_checks": ["Plane-wave DFT, at 0 K, with the other methods as single points. A join with foreign atoms is in the lowest form that was found with the conductors' faces free to rearrange, and not as a process would leave it. Leads of one conductor are aligned or twinned, so their clean join has no ordinary grain boundary and little or no resistance, whereas two conductors' has its own. Its values can differ twofold between nearly tied forms, or between repeats. The work of separation is the least that was found for a cut at the join, with the foreign atoms free to take any place on either face, so a fast crack may need more. The leads' atoms only relax after each such move, though that can rebuild a face. None comes from or goes to the bulk on parting, so the faces keep any vacancies of the join. Works of adhesion missed our lab check, on 12 similar pairs, nearly all with Cu. Clean cells at 0 K differed from the measurements, most of which were made hot, by 99% of their size on average (10 too high)."], "members": [{"member": "about 3 O atoms per nm²", "note": "It has 3.5 per nm². From the bottom up, the repeat's layers of atoms around the O are 9 Ir / 8 Ir + 2 O / 9 Ir / 9 Ir, with 2.3, 2.2 and 2.2 Å between their mean heights. The plane there that the fewest bonds between the leads' atoms cross has 77% as many as in the lower crystal, counting a bond as fading from 2.8 to 3.13 Å.", "r²SCAN": 3.8, "PBEsol": 3.99, "RPBE": 2.85}, {"member": "about 7.5 O atoms per nm²", "note": "It has 6.9 per nm². From the bottom up, the repeat's layers of atoms around the O are 9 Ir / 9 Ir / 3 O / 8 Ir / 1 O / 9 Ir / 9 Ir, with 2.2, 1.8, 0.7, 1.4, 0.9 and 2.2 Å between their mean heights. The plane there that the fewest bonds between the leads' atoms cross has 66% as many as in the lower crystal, counting a bond as fading from 2.8 to 3.13 Å.", "r²SCAN": 2.76, "PBEsol": 2.89, "RPBE": 1.78}, {"member": "about 15 O atoms per nm²", "note": "It has 15.6 per nm². From the bottom up, the repeat's layers of atoms around the O are 9 Ir / 6 Ir / 9 O / 9 Ir / 9 Ir, with 2.1, 1.3, 2.0 and 2.2 Å between their mean heights. One plane there is crossed by no bond of under 3.13 Å between the leads' atoms. On parting, 1 Ir of the leads moved by over 1 Å (up to 3.6), and the work includes whatever that rebuilding gains.", "r²SCAN": 2.17, "PBEsol": 2.05, "RPBE": 0.98}, {"member": "about 28 O atoms per nm²", "note": "It has 27.8 per nm². From the bottom up, the repeat's layers of atoms around the O are 9 Ir / 9 Ir / 8 O / 5 Ir / 8 O / 9 Ir / 9 Ir, with 2.2, 2.0, 1.1, 1.1, 2.0 and 2.2 Å between their mean heights. One plane there is crossed by no bond of under 3.13 Å between the leads' atoms.", "r²SCAN": 1.99, "PBEsol": 1.81, "RPBE": 0.78}], "agreement": {"margin": 0.05, "all methods": {"on_each_member's_sign": {"agree": 4, "disagree": 0}, "on_each_pair's_order": {"agree": 6, "disagree": 0}}, "PBEsol against r²SCAN": {"on_each_member's_sign": {"agree": 4, "disagree": 0}, "on_each_pair's_order": {"agree": 6, "disagree": 0}, "mean_difference": 0.005, "mean_absolute_difference_as_percent_of_the_mean_size": 5.8, "mean_absolute_difference_in_changes_between_members_as_percent_of_their_mean_size": 22.6}, "RPBE against r²SCAN": {"on_each_member's_sign": {"agree": 4, "disagree": 0}, "on_each_pair's_order": {"agree": 6, "disagree": 0}, "mean_difference": -1.08, "mean_absolute_difference_as_percent_of_the_mean_size": 40.4, "mean_absolute_difference_in_changes_between_members_as_percent_of_their_mean_size": 16.4}}}]}